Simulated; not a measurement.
{"formula": "YSc3Se6", "space_group": "P2_1/m", "property": "point defect", "of": {"defect": "Pr on Y's site"}, "method": {"name": "HSE06 supercell at one k-point, with the atoms held where r²SCAN left them after a search in PBEsol, and corrected for its size, with the 4f electrons of Pr held in the core, as many as Pr³⁺ has", "program": "VASP 6.6.1, with our DFT code for the band gap and the permittivities, and pydefect 0.10.1 for the correction", "known_error": "This sort of defect wasn't checked systematically, but donors' levels deeper than 0.1 eV were 0.3 eV from measured ones on average, and anion vacancies' 0.5 eV; any level at which the 4f shell of Pr gains or loses an electron is missing, and so is any charge that needs one."}, "notes": ["Charges from +2 to −2 were calculated, in a supercell of 60 atoms whose images lie 11.4 Å apart. There, at one mean-value k-point, away from Γ, VASP relaxed 15 defect structures with PBEsol, and then, with r²SCAN, the best at each charge that the defect held. A relaxation stops, often at its first step in the second functional, once it is predicted to gain under 4 meV more in the first or 8 meV in the second, and that gain is counted. One that runs out of steps may have up to 50 meV left. The size correction (after Kumagai and Oba) uses a static permittivity of 18 to 22 by axis.", "VASP then ran HSE06 on one of the defect's structures and on the perfect cell, with the atoms held. Those are the states that were stable in r²SCAN or might become so, and the hybrid hasn't tested any other charge. The valence-band top is the perfect cell's highest level, moved by r²SCAN's step from its k-point to the true top, and the gap of 1.2 eV is HSE06's by our DFT code.", "The 4f electrons of Pr are held in the core, so any band edge, level or trapping that they would bring is left out.", "An electron that might trap itself beside it wasn't sought. Only the nearest neighbours are listed, so longer bonds may be left out."], "structure": {"cell": {"a": 11.561, "b": 3.909, "c": 11.381, "beta": 112.37}, "sites": [["Y", "2e", 0.0491, 0.25, 0.2056], ["Sc", "2e", 0.1662, 0.25, 0.5957], ["Sc", "2e", 0.437, 0.25, 0.338], ["Sc", "2e", 0.7058, 0.25, 0.9802], ["Se", "2e", 0.1064, 0.25, 0.9684], ["Se", "2e", 0.3923, 0.25, 0.5616], ["Se", "2e", 0.4534, 0.25, 0.113], ["Se", "2e", 0.7418, 0.25, 0.757], ["Se", "2e", 0.7911, 0.25, 0.2385], ["Se", "2e", 0.9264, 0.25, 0.5878]], "relaxed_in": "r²SCAN", "starting_structure": "a calculated one from the Alexandria database"}, "values": {"host_band_gap_eV": 1.17, "stable_charges": [0], "transition_levels": []}, "ground_state": {"method": "r²SCAN", "program": "our DFT code", "energy_above_hull_meV_per_atom": 38, "magnetic_order": "none"}, "notes_on_the_results": {"notes": ["The defect is neutral at every Fermi level, with no level found in the gap. No positive state was found to be stable in the gap. No negative state was found to be stable in the gap.", "Counting from the valence-band top, the study from r²SCAN's energies, in the same gap, has no level in the gap.", "At a charge of 0, it has 8 Se at 2.95 to 3.20 Å, where Y had 8 Se at 2.87 to 3.14 Å.", "The remaining notes are on the crystal's structure and ground state.", "At its size, the gap in r²SCAN is typically 20 to 40% too narrow, by our tests, and can be under half the real one."]}, "run_times": {"this_property": ["Our DFT code, r²SCAN single point (20 atoms, 24 k-points): 44 s on 4 vCPUs (Intel Xeon).", "Our DFT code, HSE06 single point (20 atoms, 48 k-points): 3.9 min on 32 vCPUs (Intel Xeon).", "Our DFT code, r²SCAN single point with band energies (20 atoms, 48 k-points, bands at 4 k-points): 11 s on 16 vCPUs (AMD EPYC).", "Our DFT code, r²SCAN DFPT Γ-point phonons, permittivity and Born charges with their ground state (20 atoms, 90 k-points, further k-points of its own for the field's response): 5.5 min on 16 vCPUs (AMD EPYC).", "pydefect, finite-size charge corrections, 12 runs: 2 to 3 s each on 4 vCPUs, summing to 26 s.", "Its runs, timed or not, include those on the perfect crystal, and the semilocal search for the defect's structures."]}}